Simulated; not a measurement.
{"series": "A free film of a compound in the phase monoclinic (P2₁/c) with (-111) faces, 6 layers of cations thick, at its crystal's own lattice, with 2 × (H2O taken up) on each face of the cell, doped with 1 × (2 Al for the host's cation and 1 O vacancy) in the cell", "what_changes": "the compound", "about": "These values are gathered from the members' own records, and the series may have further members that aren't given here. A pair of members is compared in the methods that have both. The methods disagree on it if two put it in opposite orders, each by more than any stated margin, and it's otherwise too close to tell if one is within that margin. Signs are counted likewise. A percentage is null where the mean size is within the margin. Agreement between methods doesn't show that they're right.", "quantities": [{"quantity": "the segregation energy from the middle to the top layer, in eV for each atom of the first-named dopant", "methods_and_checks": ["Single points, in VASP unless another code is named, on r²SCAN+rVV10 structures that the learned potential PET-MAD searched, at 0 K with static nuclei. One-shot HSE06 is HSE06's energy and levels on r²SCAN+rVV10's orbitals, without self-consistency. Each member is in the lowest form that was found to keep its phase and its dopants' depth, and their sites in those needn't be alike. r²SCAN+rVV10's segregation energies, against 4 estimated from annealed surfaces (Y in ZrO2 and Al2O3, Ca in MgO and Mg in Al2O3): 143% off on average (our mark is 50%), and 3 are too large in size; 4 of 4 have the right sign. This missed our marks. Their trends across dopants, and the solution energies, are unchecked. A search with twice the effort, from another seed, found a lower form, by over 0.05 eV a cell, in 3 of 35 of the dopants' depths that keep their phase. The largest gain was 1.05 eV a cell, or 70% of their mean solution energy."], "members": [{"member": "HfO2", "note": "Its record lists doubts.", "r²SCAN+rVV10": -1.175, "r²SCAN": -1.113, "PBEsol": -1.009, "LDA": -1.12, "one-shot HSE06": -1.091}, {"member": "ZrO2", "note": "Its record lists doubts.", "r²SCAN+rVV10": -1.099, "r²SCAN": -1.046, "PBEsol": -0.96, "LDA": -1.076, "one-shot HSE06": -1.056}], "agreement": {"margin": 0.03, "all methods": {"on_each_member's_sign": {"agree": 2, "disagree": 0}, "on_each_pair's_order": {"agree": 1, "disagree": 0}}, "r²SCAN against r²SCAN+rVV10": {"on_each_member's_sign": {"agree": 2, "disagree": 0}, "on_each_pair's_order": {"agree": 1, "disagree": 0}, "mean_difference": 0.0575, "mean_absolute_difference_as_percent_of_the_mean_size": 5.1, "mean_absolute_difference_in_changes_between_members_as_percent_of_their_mean_size": 11.8}, "PBEsol against r²SCAN+rVV10": {"on_each_member's_sign": {"agree": 2, "disagree": 0}, "on_each_pair's_order": {"agree": 1, "disagree": 0}, "mean_difference": 0.153, "mean_absolute_difference_as_percent_of_the_mean_size": 13.4, "mean_absolute_difference_in_changes_between_members_as_percent_of_their_mean_size": 35.5}, "LDA against r²SCAN+rVV10": {"on_each_member's_sign": {"agree": 2, "disagree": 0}, "on_each_pair's_order": {"agree": 1, "disagree": 0}, "mean_difference": 0.039, "mean_absolute_difference_as_percent_of_the_mean_size": 3.4, "mean_absolute_difference_in_changes_between_members_as_percent_of_their_mean_size": 42.1}, "one-shot HSE06 against r²SCAN+rVV10": {"on_each_member's_sign": {"agree": 2, "disagree": 0}, "on_each_pair's_order": {"agree": 1, "disagree": 0}, "mean_difference": 0.0635, "mean_absolute_difference_as_percent_of_the_mean_size": 5.6, "mean_absolute_difference_in_changes_between_members_as_percent_of_their_mean_size": 53.9}}}, {"quantity": "the segregation energy from the middle to the second layer, in eV for each atom of the first-named dopant", "methods_and_checks": ["Single points, in VASP unless another code is named, on r²SCAN+rVV10 structures that the learned potential PET-MAD searched, at 0 K with static nuclei. One-shot HSE06 is HSE06's energy and levels on r²SCAN+rVV10's orbitals, without self-consistency. Each member is in the lowest form that was found to keep its phase and its dopants' depth, and their sites in those needn't be alike. r²SCAN+rVV10's segregation energies, against 4 estimated from annealed surfaces (Y in ZrO2 and Al2O3, Ca in MgO and Mg in Al2O3): 143% off on average (our mark is 50%), and 3 are too large in size; 4 of 4 have the right sign. This missed our marks. Their trends across dopants, and the solution energies, are unchecked. A search with twice the effort, from another seed, found a lower form, by over 0.05 eV a cell, in 3 of 35 of the dopants' depths that keep their phase. The largest gain was 1.05 eV a cell, or 70% of their mean solution energy."], "members": [{"member": "HfO2", "note": "Its record lists doubts.", "r²SCAN+rVV10": -0.397, "r²SCAN": -0.344, "PBEsol": -0.363, "LDA": -0.437, "one-shot HSE06": -0.323}, {"member": "ZrO2", "note": "Its record lists doubts.", "r²SCAN+rVV10": -0.435, "r²SCAN": -0.373, "PBEsol": -0.408, "LDA": -0.5, "one-shot HSE06": -0.349}], "agreement": {"margin": 0.03, "all methods": {"on_each_member's_sign": {"agree": 2, "disagree": 0}, "on_each_pair's_order": {"agree": 0, "disagree": 0, "too_close_to_tell": 1}}, "r²SCAN against r²SCAN+rVV10": {"on_each_member's_sign": {"agree": 2, "disagree": 0}, "on_each_pair's_order": {"agree": 0, "disagree": 0, "too_close_to_tell": 1}, "mean_difference": 0.0575, "mean_absolute_difference_as_percent_of_the_mean_size": 13.8, "mean_absolute_difference_in_changes_between_members_as_percent_of_their_mean_size": 23.7}, "PBEsol against r²SCAN+rVV10": {"on_each_member's_sign": {"agree": 2, "disagree": 0}, "on_each_pair's_order": {"agree": 1, "disagree": 0}, "mean_difference": 0.0305, "mean_absolute_difference_as_percent_of_the_mean_size": 7.3, "mean_absolute_difference_in_changes_between_members_as_percent_of_their_mean_size": 18.4}, "LDA against r²SCAN+rVV10": {"on_each_member's_sign": {"agree": 2, "disagree": 0}, "on_each_pair's_order": {"agree": 1, "disagree": 0}, "mean_difference": -0.0525, "mean_absolute_difference_as_percent_of_the_mean_size": 12.6, "mean_absolute_difference_in_changes_between_members_as_percent_of_their_mean_size": 65.8}, "one-shot HSE06 against r²SCAN+rVV10": {"on_each_member's_sign": {"agree": 2, "disagree": 0}, "on_each_pair's_order": {"agree": 0, "disagree": 0, "too_close_to_tell": 1}, "mean_difference": 0.08, "mean_absolute_difference_as_percent_of_the_mean_size": 19.2, "mean_absolute_difference_in_changes_between_members_as_percent_of_their_mean_size": 31.6}}}, {"quantity": "the segregation energy from the second to the top layer, in eV for each atom of the first-named dopant", "methods_and_checks": ["Single points, in VASP unless another code is named, on r²SCAN+rVV10 structures that the learned potential PET-MAD searched, at 0 K with static nuclei. One-shot HSE06 is HSE06's energy and levels on r²SCAN+rVV10's orbitals, without self-consistency. Each member is in the lowest form that was found to keep its phase and its dopants' depth, and their sites in those needn't be alike. r²SCAN+rVV10's segregation energies, against 4 estimated from annealed surfaces (Y in ZrO2 and Al2O3, Ca in MgO and Mg in Al2O3): 143% off on average (our mark is 50%), and 3 are too large in size; 4 of 4 have the right sign. This missed our marks. Their trends across dopants, and the solution energies, are unchecked. A search with twice the effort, from another seed, found a lower form, by over 0.05 eV a cell, in 3 of 35 of the dopants' depths that keep their phase. The largest gain was 1.05 eV a cell, or 70% of their mean solution energy."], "members": [{"member": "HfO2", "note": "Its record lists doubts.", "r²SCAN+rVV10": -0.777, "r²SCAN": -0.768, "PBEsol": -0.646, "LDA": -0.683, "one-shot HSE06": -0.768}, {"member": "ZrO2", "note": "Its record lists doubts.", "r²SCAN+rVV10": -0.664, "r²SCAN": -0.674, "PBEsol": -0.552, "LDA": -0.576, "one-shot HSE06": -0.706}], "agreement": {"margin": 0.03, "all methods": {"on_each_member's_sign": {"agree": 2, "disagree": 0}, "on_each_pair's_order": {"agree": 1, "disagree": 0}}, "r²SCAN against r²SCAN+rVV10": {"on_each_member's_sign": {"agree": 2, "disagree": 0}, "on_each_pair's_order": {"agree": 1, "disagree": 0}, "mean_difference": -0.0005, "mean_absolute_difference_as_percent_of_the_mean_size": 1.3, "mean_absolute_difference_in_changes_between_members_as_percent_of_their_mean_size": 16.8}, "PBEsol against r²SCAN+rVV10": {"on_each_member's_sign": {"agree": 2, "disagree": 0}, "on_each_pair's_order": {"agree": 1, "disagree": 0}, "mean_difference": 0.121, "mean_absolute_difference_as_percent_of_the_mean_size": 16.9, "mean_absolute_difference_in_changes_between_members_as_percent_of_their_mean_size": 16.8}, "LDA against r²SCAN+rVV10": {"on_each_member's_sign": {"agree": 2, "disagree": 0}, "on_each_pair's_order": {"agree": 1, "disagree": 0}, "mean_difference": 0.091, "mean_absolute_difference_as_percent_of_the_mean_size": 12.6, "mean_absolute_difference_in_changes_between_members_as_percent_of_their_mean_size": 5.3}, "one-shot HSE06 against r²SCAN+rVV10": {"on_each_member's_sign": {"agree": 2, "disagree": 0}, "on_each_pair's_order": {"agree": 1, "disagree": 0}, "mean_difference": -0.0165, "mean_absolute_difference_as_percent_of_the_mean_size": 3.5, "mean_absolute_difference_in_changes_between_members_as_percent_of_their_mean_size": 45.1}}}, {"quantity": "the solution energy in the middle, against the dopants' and the host's own compounds, in eV for each atom of the first-named dopant", "methods_and_checks": ["Single points, in VASP unless another code is named, on r²SCAN+rVV10 structures that the learned potential PET-MAD searched, at 0 K with static nuclei. One-shot HSE06 is HSE06's energy and levels on r²SCAN+rVV10's orbitals, without self-consistency. Each member is in the lowest form that was found to keep its phase and its dopants' depth, and their sites in those needn't be alike. r²SCAN+rVV10's segregation energies, against 4 estimated from annealed surfaces (Y in ZrO2 and Al2O3, Ca in MgO and Mg in Al2O3): 143% off on average (our mark is 50%), and 3 are too large in size; 4 of 4 have the right sign. This missed our marks. Their trends across dopants, and the solution energies, are unchecked. A search with twice the effort, from another seed, found a lower form, by over 0.05 eV a cell, in 3 of 35 of the dopants' depths that keep their phase. The largest gain was 1.05 eV a cell, or 70% of their mean solution energy."], "members": [{"member": "HfO2", "note": "Its record lists doubts.", "r²SCAN+rVV10": 1.584, "r²SCAN": 1.493, "PBEsol": 1.431, "LDA": 1.564, "one-shot HSE06": 1.438}, {"member": "ZrO2", "note": "Its record lists doubts.", "r²SCAN+rVV10": 1.537, "r²SCAN": 1.454, "PBEsol": 1.404, "LDA": 1.535, "one-shot HSE06": 1.418}], "agreement": {"margin": 0.03, "all methods": {"on_each_member's_sign": {"agree": 2, "disagree": 0}, "on_each_pair's_order": {"agree": 0, "disagree": 0, "too_close_to_tell": 1}}, "r²SCAN against r²SCAN+rVV10": {"on_each_member's_sign": {"agree": 2, "disagree": 0}, "on_each_pair's_order": {"agree": 1, "disagree": 0}, "mean_difference": -0.087, "mean_absolute_difference_as_percent_of_the_mean_size": 5.6, "mean_absolute_difference_in_changes_between_members_as_percent_of_their_mean_size": 17.0}, "PBEsol against r²SCAN+rVV10": {"on_each_member's_sign": {"agree": 2, "disagree": 0}, "on_each_pair's_order": {"agree": 0, "disagree": 0, "too_close_to_tell": 1}, "mean_difference": -0.143, "mean_absolute_difference_as_percent_of_the_mean_size": 9.2, "mean_absolute_difference_in_changes_between_members_as_percent_of_their_mean_size": 42.6}, "LDA against r²SCAN+rVV10": {"on_each_member's_sign": {"agree": 2, "disagree": 0}, "on_each_pair's_order": {"agree": 0, "disagree": 0, "too_close_to_tell": 1}, "mean_difference": -0.011, "mean_absolute_difference_as_percent_of_the_mean_size": 0.7, "mean_absolute_difference_in_changes_between_members_as_percent_of_their_mean_size": 38.3}, "one-shot HSE06 against r²SCAN+rVV10": {"on_each_member's_sign": {"agree": 2, "disagree": 0}, "on_each_pair's_order": {"agree": 0, "disagree": 0, "too_close_to_tell": 1}, "mean_difference": -0.133, "mean_absolute_difference_as_percent_of_the_mean_size": 8.5, "mean_absolute_difference_in_changes_between_members_as_percent_of_their_mean_size": 57.4}}}, {"quantity": "the solution energy in the top layer, against the dopants' and the host's own compounds, in eV for each atom of the first-named dopant", "methods_and_checks": ["Single points, in VASP unless another code is named, on r²SCAN+rVV10 structures that the learned potential PET-MAD searched, at 0 K with static nuclei. One-shot HSE06 is HSE06's energy and levels on r²SCAN+rVV10's orbitals, without self-consistency. Each member is in the lowest form that was found to keep its phase and its dopants' depth, and their sites in those needn't be alike. r²SCAN+rVV10's segregation energies, against 4 estimated from annealed surfaces (Y in ZrO2 and Al2O3, Ca in MgO and Mg in Al2O3): 143% off on average (our mark is 50%), and 3 are too large in size; 4 of 4 have the right sign. This missed our marks. Their trends across dopants, and the solution energies, are unchecked. A search with twice the effort, from another seed, found a lower form, by over 0.05 eV a cell, in 3 of 35 of the dopants' depths that keep their phase. The largest gain was 1.05 eV a cell, or 70% of their mean solution energy."], "members": [{"member": "HfO2", "note": "Its record lists doubts.", "r²SCAN+rVV10": 0.409, "r²SCAN": 0.381, "PBEsol": 0.422, "LDA": 0.445, "one-shot HSE06": 0.347}, {"member": "ZrO2", "note": "Its record lists doubts.", "r²SCAN+rVV10": 0.438, "r²SCAN": 0.407, "PBEsol": 0.444, "LDA": 0.459, "one-shot HSE06": 0.363}], "agreement": {"margin": 0.03, "all methods": {"on_each_member's_sign": {"agree": 2, "disagree": 0}, "on_each_pair's_order": {"agree": 0, "disagree": 0, "too_close_to_tell": 1}}, "r²SCAN against r²SCAN+rVV10": {"on_each_member's_sign": {"agree": 2, "disagree": 0}, "on_each_pair's_order": {"agree": 0, "disagree": 0, "too_close_to_tell": 1}, "mean_difference": -0.0295, "mean_absolute_difference_as_percent_of_the_mean_size": 7.0, "mean_absolute_difference_in_changes_between_members_as_percent_of_their_mean_size": null}, "PBEsol against r²SCAN+rVV10": {"on_each_member's_sign": {"agree": 2, "disagree": 0}, "on_each_pair's_order": {"agree": 0, "disagree": 0, "too_close_to_tell": 1}, "mean_difference": 0.0095, "mean_absolute_difference_as_percent_of_the_mean_size": 2.2, "mean_absolute_difference_in_changes_between_members_as_percent_of_their_mean_size": null}, "LDA against r²SCAN+rVV10": {"on_each_member's_sign": {"agree": 2, "disagree": 0}, "on_each_pair's_order": {"agree": 0, "disagree": 0, "too_close_to_tell": 1}, "mean_difference": 0.0285, "mean_absolute_difference_as_percent_of_the_mean_size": 6.7, "mean_absolute_difference_in_changes_between_members_as_percent_of_their_mean_size": null}, "one-shot HSE06 against r²SCAN+rVV10": {"on_each_member's_sign": {"agree": 2, "disagree": 0}, "on_each_pair's_order": {"agree": 0, "disagree": 0, "too_close_to_tell": 1}, "mean_difference": -0.0685, "mean_absolute_difference_as_percent_of_the_mean_size": 16.2, "mean_absolute_difference_in_changes_between_members_as_percent_of_their_mean_size": null}}}, {"quantity": "the change in the top's vacuum level over the bottom's, with the dopants in the top layer, in eV", "methods_and_checks": ["Single points, in VASP unless another code is named, on r²SCAN+rVV10 structures that the learned potential PET-MAD searched, at 0 K with static nuclei. One-shot HSE06 is HSE06's energy and levels on r²SCAN+rVV10's orbitals, without self-consistency. Each member is in the lowest form that was found to keep its phase and its dopants' depth, and their sites in those needn't be alike. It hasn't been checked against measurements. A search with twice the effort, from another seed, found a lower form, by over 0.05 eV a cell, in 3 of 35 of the dopants' depths that keep their phase. The largest gain was 1.05 eV a cell, or 70% of their mean solution energy. With hydrogen on the faces, the levels depend on which of several nearly tied arrangements is lowest. In 33 of our first 94 watered films with several forms, those within 0.1 eV of each other differed by over 0.5 eV in the vacuum's step, and by up to 1.9 eV, or 30% of an ionisation energy. A doped film often has several nearly tied forms, and which is lowest can change the vacuum's step by 1 eV, or as much as its whole size."], "members": [{"member": "HfO2", "note": "Its record lists doubts.", "r²SCAN+rVV10": -0.82, "r²SCAN": -0.82, "PBEsol": -0.78, "LDA": -0.8}, {"member": "ZrO2", "note": "Its record lists doubts.", "r²SCAN+rVV10": -0.73, "r²SCAN": -0.73, "PBEsol": -0.7, "LDA": -0.71}], "agreement": {"margin": 0.05, "all methods": {"on_each_member's_sign": {"agree": 2, "disagree": 0}, "on_each_pair's_order": {"agree": 1, "disagree": 0}}, "r²SCAN against r²SCAN+rVV10": {"on_each_member's_sign": {"agree": 2, "disagree": 0}, "on_each_pair's_order": {"agree": 1, "disagree": 0}, "mean_difference": 0.0, "mean_absolute_difference_as_percent_of_the_mean_size": 0.0, "mean_absolute_difference_in_changes_between_members_as_percent_of_their_mean_size": 0.0}, "PBEsol against r²SCAN+rVV10": {"on_each_member's_sign": {"agree": 2, "disagree": 0}, "on_each_pair's_order": {"agree": 1, "disagree": 0}, "mean_difference": 0.035, "mean_absolute_difference_as_percent_of_the_mean_size": 4.5, "mean_absolute_difference_in_changes_between_members_as_percent_of_their_mean_size": 11.1}, "LDA against r²SCAN+rVV10": {"on_each_member's_sign": {"agree": 2, "disagree": 0}, "on_each_pair's_order": {"agree": 1, "disagree": 0}, "mean_difference": 0.02, "mean_absolute_difference_as_percent_of_the_mean_size": 2.6, "mean_absolute_difference_in_changes_between_members_as_percent_of_their_mean_size": 0.0}}}]}